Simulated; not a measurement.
{"formula": "YSc3Te6", "space_group": "P2_1/m", "property": "orbital make-up of the electronic states", "method": {"name": "r²SCAN+rVV10, with Löwdin's projections of the states", "program": "our DFT code", "known_error": "In our tests on 61 crystals, our DFT code and VASP agreed within 0.05 eV on a centre and 1 point on a share nine times in ten, but another choice of orbitals often changes a share by 10 to 60% of itself, and typically moves a centre by 0.1 eV, or by 0.3 for an early metal's d and 0.7 for a metal's p."}, "notes": ["Our DFT code projects the states on free atoms' orbitals, made orthogonal by Löwdin's method, and our own script averages over energy, so counts and shares are approximate.", "A shell's centre is the mean energy of the middle 80% of its filled states, over all its element's atoms, and its marks are the means around their 10% and 90% points. Its count includes its share of the bonds, so a formally empty shell has one too.", "Energies are from the valence-band top, and states are counted down to −17 eV. A shell may have gaps between its marks, so its centre is a mean and needn't be a level. Weight in a distant band can pull a mark far out, and the centre too.", "The shares of the highest filled and the lowest empty state are means over any states that are degenerate with them. Those within 0.3 eV can differ, since a flatter band nearby can outweigh that state.", "The rest of the states lies in shells that aren't named, such as most elements' outer s, or in no orbital, as between the atoms. Most metals' empty p shells aren't projected on, so their neighbours' counts and shares take in part of that weight.", "The d shells of Y and Sc are wide enough to take in part of the neighbours' states, so their weight in the filled states can be too high.", "These states are calculated without spin–orbit coupling, which would split Te 5p, and could mix or swap the make-up of the band edges.", "The remaining notes are on the crystal's structure and ground state.", "The ground state's band edges weren't searched for again with spin–orbit coupling, so its gap with that may be too wide. The ground state's two gaps alone don't show whether spin–orbit coupling has inverted the bands.", "With spin–orbit coupling a gap in r²SCAN+rVV10 is usually too narrow, unless the bands are inverted, so it needn't be nearer the real one than the gap without."], "caution": "The crystal's structure or ground state is in some doubt; see the notes after the results.", "structure": {"cell": {"a": 12.028, "b": 4.173, "c": 12.259, "beta": 109.56}, "sites": [["Y", "2e", 0.048, 0.25, 0.1997], ["Sc", "2e", 0.1571, 0.25, 0.5832], ["Sc", "2e", 0.4368, 0.25, 0.3379], ["Sc", "2e", 0.6839, 0.25, 0.001], ["Te", "2e", 0.1162, 0.25, 0.9685], ["Te", "2e", 0.3905, 0.25, 0.5605], ["Te", "2e", 0.4791, 0.25, 0.1173], ["Te", "2e", 0.7371, 0.25, 0.774], ["Te", "2e", 0.801, 0.25, 0.2501], ["Te", "2e", 0.9182, 0.25, 0.5932]], "relaxed_in": "r²SCAN+rVV10", "starting_structure": "a calculated one from the Alexandria database"}, "values": {"filled_shells": {"Y 4d": {"electrons_per_atom": 1.9, "centre_eV": null, "lower_mark_eV": null, "upper_mark_eV": -1.2}, "Sc 3d": {"electrons_per_atom": 1.7, "centre_eV": -2.54, "lower_mark_eV": null, "upper_mark_eV": -1.1}, "Te 5s": {"electrons_per_atom": 1.8, "centre_eV": -11.15, "lower_mark_eV": -11.9, "upper_mark_eV": -9.8}, "Te 5p": {"electrons_per_atom": 4.6, "centre_eV": -2.75, "lower_mark_eV": -4.5, "upper_mark_eV": -1.1}}, "shares_within_0.3_eV_of_the_valence_band_top_percent": {"Te 5p": 83, "Sc 3d": 9, "Y 4d": 3, "Te 5s": 1, "the rest": 4}, "shares_within_0.3_eV_of_the_conduction_band_bottom_percent": {"Sc 3d": 62, "Y 4d": 20, "Te 5p": 11, "the rest": 6}, "shares_of_the_highest_filled_state_percent": {"Te 5p": 78, "Sc 3d": 11, "Y 4d": 4, "Te 5s": 1, "the rest": 6}, "shares_of_the_lowest_empty_state_percent": {"Sc 3d": 58, "Y 4d": 20, "Te 5p": 14, "Te 5s": 1, "the rest": 7}}, "ground_state": {"method": "r²SCAN+rVV10", "program": "our DFT code", "energy_above_hull_meV_per_atom": 42, "magnetic_order": "none"}, "notes_on_the_results": {"notes": ["Part of Y 4d lies far down, among the s bands, which pull its lower mark down to −9.6 eV, and can pull its centre too, which comes out at −3.23 eV, so neither is given as a value.", "Part of Sc 3d lies far down, among the s bands, which pull its lower mark down to −7.2 eV, so that isn't given as a value.", "The remaining notes are on the crystal's structure and ground state.", "In r²SCAN+rVV10, a gap as narrow as this crystal's is often half the real one, or less."]}, "run_times": {"this_property": ["Our DFT code, r²SCAN+rVV10 single point with density of states (20 atoms, 63 k-points, 325-point k-mesh for the density of states): 78 s on 16 vCPUs (AMD EPYC)."]}}